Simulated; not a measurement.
{"formula": "TlBi(SeO4)2", "space_group": "R-3", "property": "band gap", "method": {"name": "HSE06, without phonons or spin–orbit coupling, but for the values that name the coupling", "program": "dft", "known_error": "In our tests on 56 compounds of Tl, Pb or Bi, HSE06 without spin–orbit coupling missed the measured gap by 0.5 eV on average, and was usually too wide."}, "notes": ["The change that spin–orbit coupling makes to the gap is from HSE06 made self-consistent with it.", "In our tests on 16 gaps under 4 eV, HSE06 with the coupling was 0.2 eV narrower than measured on average, and it can be 1 eV narrower in an ionic crystal."], "caution": "The crystal's structure or ground state is in some doubt; see the notes after the results.", "structure": {"cell": {"a": 5.305, "c": 24.467}, "sites": [["Tl", "3a", 0, 0, 0], ["Bi", "3b", 0, 0, 0.5], ["Se", "6c", 0, 0, 0.2477], ["O", "6c", 0, 0, 0.3139], ["O", "18f", -0.0036, 0.2916, 0.2239]], "relaxed_in": "r²SCAN", "starting_structure": "a calculated one from the Alexandria database"}, "values": {"band_gap_eV": 4.6, "gap_type": "direct", "valence_top_at": "Γ", "conduction_bottom_at": "Γ", "least_direct_gap_eV": 4.6, "band_gap_with_spin_orbit_eV": 4.01, "least_direct_gap_with_spin_orbit_eV": 4.01}, "ground_state": {"method": "r²SCAN", "program": "dft", "energy_above_hull_meV_per_atom": 17, "band_gap_eV": 3.76, "band_gap_with_spin_orbit_eV": 3.25, "magnetic_order": "none"}, "notes_on_the_results": {"notes": ["The remaining notes are on the crystal's structure and ground state.", "The crystal lies 17 meV per atom above another structure of this formula, one built by analogy with a form of TlBiS₂O₈, in space group C2/c."]}, "run_times": {"this_property": ["HSE06 single point, 2 runs (12 atoms): 7 s (25 k-points) and 11 s (32 k-points) on 16 vCPUs (Intel Xeon).", "HSE06+SOC single point (12 atoms, 25 k-points): 53 s on 16 vCPUs (Intel Xeon).", "Together these used 19 vCPU-minutes."]}}